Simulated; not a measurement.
{"material": "amorphous Si₀.₆La₀.₄O₁.₈ on GaN", "family": "amorphous insulators on GaN and silicon carbide", "design": {"channel": "GaN", "host": "Si", "guest": "La", "share": 0.4, "nitrogen": 0}, "what": "one periodic stack of amorphous Si₀.₆La₀.₄O₁.₈ and GaN(0001), with two interfaces", "formula": "Ga120La16H18N120O81Si24", "method": "Quenched from the melt with the learned potential PET-MAD, and partly relaxed in r²SCAN with the channel's inner planes held. The barriers use this stack's line-up, HSE06 edges for the channel, and dielectric-dependent PBE0 edges for the vibrating glass. The channel is two mirrored halves, whose backs are capped with hydrogen and face each other across a gap.", "check_against_measurements": {"summary": "Barriers for holes were compared with 18 photoemission values from three groups, mostly of simple oxides on GaN. A change of insulator within one group's values was 0.63 eV off, against 1.03 eV for predicting no change, but among the metal oxides alone it was hardly better than predicting no change. Barriers for electrons failed the same check (1.6 eV off, no better than no change), and oxynitrides, the interface's own dipole and the other properties are unchecked.", "properties": {"barrier for holes": {"bar": "missed, with an error in a change of 0.63 eV, where 0.5 was allowed and predicting no change gives 1.03", "least_change_taken_as_resolved": "0.65 eV"}}, "failed": {"barrier for electrons": "an error in a change of 1.63 eV, against a bar of 0.50 and 1.60 for predicting no change"}}, "known_limit": "Against 12 measured cases on GaN and SiC, ten of this method's conduction edges were within about 0.8 eV, as often high as low. MgO's was about 3 eV too low, and that of an oxide of Al and Ti 1.5 eV too high. So a change in the barrier for electrons between insulators was no better than predicting none.", "caveats": ["By our own rule, a cell is partly crystallised if its cations' strongest Bragg peak is over half a perfect crystal's. Glassy ones have 0.15 to 0.4 of it, and some lie between.", "The hybrid's gaps of these glasses can miss those of real films by about 2 eV either way. Silica's is 9.9 eV against a measured 8.9 (Afanas'ev and Stesmans, 2000), and MgO's barriers on GaN are 2.3 eV for holes and 0.1 for electrons, against a measured 1.2 and 2.8 (Supardan and colleagues, 2019)."], "against_photoemission": "This very pair wasn't compared. In the check's SiO₂ on GaN, the barrier for holes is within 0.1 eV of the median of 2 series of measurements (whose values span 1.2 eV). This design may miss by another amount.", "quench_ps": 14.1, "partly_crystallised": false, "strongest_bragg_peak_of_the_cations": 0.204, "barriers_ev": {"electrons": 2.437, "holes": 1.763}, "r2scan_gap_at_one_k_point_ev": 2.417, "largest_force_left_ev_angstrom": 0.365, "structure_from_learned_potential": {"lattice_angstrom": [[9.567, 5.524, 0.0], [-9.567, 5.524, 0.0], [0.0, 0.0, 47.065]], "sites_fractional": [["Ga", 0.0025, 0.4965, 0.5979], ["Ga", 0.1668, 0.8334, 0.5947], ["Ga", 0.0023, 0.0042, 0.5947], ["Ga", 0.1679, 0.3351, 0.5928], ["Ga", 0.3376, 0.6671, 0.5966], ["Ga", 0.336, 0.169, 0.5961], ["Ga", 0.5023, 0.501, 0.5987], ["Ga", 0.6677, 0.8353, 0.5981], ["Ga", 0.4999, 0.0002, 0.5945], ["Ga", 0.6667, 0.3333, 0.5961], ["Ga", 0.8355, 0.67, 0.5955], ["Ga", 0.833, 0.1668, 0.5941], ["N", 0.1661, 0.6648, 0.5835], ["N", 0.3321, 0.0002, 0.5822], ["N", 0.1706, 0.1681, 0.582], ["N", 0.3374, 0.5011, 0.5825], ["N", 0.5023, 0.8349, 0.5826], ["N", 0.5016, 0.3363, 0.5825], ["N", 0.6674, 0.668, 0.5836], ["N", 0.8339, 0.0001, 0.5824], ["N", 0.6674, 0.1673, 0.5816], ["N", 0.8368, 0.5012, 0.5845], ["N", 0.0012, 0.8351, 0.5814], ["N", 0.9995, 0.3341, 0.5811], ["Ga", 0.1665, 0.6658, 0.5414], ["Ga", 0.3332, 0.0003, 0.5407], ["Ga", 0.1676, 0.1665, 0.5405], ["Ga", 0.3351, 0.5008, 0.5411], ["Ga", 0.5007, 0.8333, 0.5412], ["Ga", 0.5002, 0.3344, 0.5413], ["Ga", 0.6661, 0.6667, 0.5417], ["Ga", 0.8328, 0.9993, 0.5409], ["Ga", 0.6667, 0.1669, 0.5405], ["Ga", 0.8341, 0.5, 0.5417], ["Ga", 0.0, 0.8334, 0.5404], ["Ga", 0.9996, 0.3338, 0.5402], ["N", 0.0, 0.5, 0.5274], ["N", 0.1667, 0.8333, 0.5274], ["N", 0.0, 0.0, 0.5274], ["N", 0.1667, 0.3333, 0.5274], ["N", 0.3333, 0.6667, 0.5274], ["N", 0.3333, 0.1667, 0.5274], ["N", 0.5, 0.5, 0.5274], ["N", 0.6667, 0.8333, 0.5274], ["N", 0.5, 0.0, 0.5274], ["N", 0.6667, 0.3333, 0.5274], ["N", 0.8333, 0.6667, 0.5274], ["N", 0.8333, 0.1667, 0.5274], ["Ga", 0.0, 0.5, 0.4858], ["Ga", 0.1667, 0.8333, 0.4858], ["Ga", 0.0, 0.0, 0.4858], ["Ga", 0.1667, 0.3333, 0.4858], ["Ga", 0.3333, 0.6667, 0.4858], ["Ga", 0.3333, 0.1667, 0.4858], ["Ga", 0.5, 0.5, 0.4858], ["Ga", 0.6667, 0.8333, 0.4858], ["Ga", 0.5, 0.0, 0.4858], ["Ga", 0.6667, 0.3333, 0.4858], ["Ga", 0.8333, 0.6667, 0.4858], ["Ga", 0.8333, 0.1667, 0.4858], ["N", 0.1667, 0.6667, 0.4722], ["N", 0.3333, 1.0, 0.4722], ["N", 0.1667, 0.1667, 0.4722], ["N", 0.3333, 0.5, 0.4722], ["N", 0.5, 0.8333, 0.4722], ["N", 0.5, 0.3333, 0.4722], ["N", 0.6667, 0.6667, 0.4722], ["N", 0.8333, 1.0, 0.4722], ["N", 0.6667, 0.1667, 0.4722], ["N", 0.8333, 0.5, 0.4722], ["N", 0.0, 0.8333, 0.4722], ["N", 1.0, 0.3333, 0.4722], ["Ga", 0.1667, 0.6667, 0.4306], ["Ga", 0.3333, 1.0, 0.4306], ["Ga", 0.1667, 0.1667, 0.4306], ["Ga", 0.3333, 0.5, 0.4306], ["Ga", 0.5, 0.8333, 0.4306], ["Ga", 0.5, 0.3333, 0.4306], ["Ga", 0.6667, 0.6667, 0.4306], ["Ga", 0.8333, 1.0, 0.4306], ["Ga", 0.6667, 0.1667, 0.4306], ["Ga", 0.8333, 0.5, 0.4306], ["Ga", 0.0, 0.8333, 0.4306], ["Ga", 1.0, 0.3333, 0.4306], ["N", 0.0, 0.5, 0.417], ["N", 0.1667, 0.8333, 0.417], ["N", 0.0, 0.0, 0.417], ["N", 0.1667, 0.3333, 0.417], ["N", 0.3333, 0.6667, 0.417], ["N", 0.3333, 0.1667, 0.417], ["N", 0.5, 0.5, 0.417], ["N", 0.6667, 0.8333, 0.417], ["N", 0.5, 0.0, 0.417], ["N", 0.6667, 0.3333, 0.417], ["N", 0.8333, 0.6667, 0.417], ["N", 0.8333, 0.1667, 0.417], ["Ga", 0.0, 0.5, 0.3754], ["Ga", 0.1667, 0.8333, 0.3754], ["Ga", 0.0, 0.0, 0.3754], ["Ga", 0.1667, 0.3333, 0.3754], ["Ga", 0.3333, 0.6667, 0.3754], ["Ga", 0.3333, 0.1667, 0.3754], ["Ga", 0.5, 0.5, 0.3754], ["Ga", 0.6667, 0.8333, 0.3754], ["Ga", 0.5, 0.0, 0.3754], ["Ga", 0.6667, 0.3333, 0.3754], ["Ga", 0.8333, 0.6667, 0.3754], ["Ga", 0.8333, 0.1667, 0.3754], ["N", 0.1667, 0.6667, 0.3618], ["N", 0.3333, 1.0, 0.3618], ["N", 0.1667, 0.1667, 0.3618], ["N", 0.3333, 0.5, 0.3618], ["N", 0.5, 0.8333, 0.3618], ["N", 0.5, 0.3333, 0.3618], ["N", 0.6667, 0.6667, 0.3618], ["N", 0.8333, 1.0, 0.3618], ["N", 0.6667, 0.1667, 0.3618], ["N", 0.8333, 0.5, 0.3618], ["N", 0.0, 0.8333, 0.3618], ["N", 1.0, 0.3333, 0.3618], ["H", 0.3333, 1.0, 0.3401], ["H", 0.1667, 0.1667, 0.3401], ["H", 0.3333, 0.5, 0.3401], ["H", 0.5, 0.8333, 0.3401], ["H", 0.6667, 0.6667, 0.3401], ["H", 0.6667, 0.1667, 0.3401], ["H", 0.8333, 0.5, 0.3401], ["H", 0.0, 0.8333, 0.3401], ["H", 1.0, 0.3333, 0.3401], ["Ga", 0.0053, 0.4936, 0.0012], ["Ga", 0.1719, 0.8384, 0.0022], ["Ga", 0.0009, 0.9997, 0.9999], ["Ga", 0.1695, 0.3315, 0.0009], ["Ga", 0.3373, 0.6678, 0.0019], ["Ga", 0.3367, 0.1703, 0.0004], ["Ga", 0.5023, 0.4987, 0.0004], ["Ga", 0.6675, 0.8289, 0.0019], ["Ga", 0.5041, 0.0038, 0.9961], ["Ga", 0.6713, 0.3345, 0.9994], ["Ga", 0.843, 0.6655, 0.0026], ["Ga", 0.8338, 0.161, 0.9996], ["N", 0.1676, 0.6668, 0.0133], ["N", 0.34, 0.0032, 0.0136], ["N", 0.1665, 0.1643, 0.0138], ["N", 0.3359, 0.4986, 0.0152], ["N", 0.5035, 0.8377, 0.0131], ["N", 0.5068, 0.3355, 0.0136], ["N", 0.6728, 0.6628, 0.0134], ["N", 0.8338, 0.9971, 0.0147], ["N", 0.6701, 0.1674, 0.0123], ["N", 0.8393, 0.4989, 0.0143], ["N", 0.0022, 0.8346, 0.0143], ["N", 0.0004, 0.326, 0.014], ["Ga", 0.1666, 0.6665, 0.0553], ["Ga", 0.3357, 0.0013, 0.0549], ["Ga", 0.1666, 0.1664, 0.0551], ["Ga", 0.3336, 0.4994, 0.0557], ["Ga", 0.5006, 0.8352, 0.0548], ["Ga", 0.5012, 0.3338, 0.055], ["Ga", 0.6669, 0.6658, 0.0554], ["Ga", 0.8339, 0.0003, 0.0555], ["Ga", 0.6668, 0.1662, 0.0542], ["Ga", 0.8336, 0.4991, 0.0556], ["Ga", 0.0002, 0.8342, 0.0558], ["Ga", 0.9998, 0.3315, 0.0553], ["N", 0.0, 0.5, 0.0688], ["N", 0.1667, 0.8333, 0.0688], ["N", 0.0, 0.0, 0.0688], ["N", 0.1667, 0.3333, 0.0688], ["N", 0.3333, 0.6667, 0.0688], ["N", 0.3333, 0.1667, 0.0688], ["N", 0.5, 0.5, 0.0688], ["N", 0.6667, 0.8333, 0.0688], ["N", 0.5, 0.0, 0.0688], ["N", 0.6667, 0.3333, 0.0688], ["N", 0.8333, 0.6667, 0.0688], ["N", 0.8333, 0.1667, 0.0688], ["Ga", 0.0, 0.5, 0.1104], ["Ga", 0.1667, 0.8333, 0.1104], ["Ga", 0.0, 0.0, 0.1104], ["Ga", 0.1667, 0.3333, 0.1104], ["Ga", 0.3333, 0.6667, 0.1104], ["Ga", 0.3333, 0.1667, 0.1104], ["Ga", 0.5, 0.5, 0.1104], ["Ga", 0.6667, 0.8333, 0.1104], ["Ga", 0.5, 0.0, 0.1104], ["Ga", 0.6667, 0.3333, 0.1104], ["Ga", 0.8333, 0.6667, 0.1104], ["Ga", 0.8333, 0.1667, 0.1104], ["N", 0.1667, 0.6667, 0.124], ["N", 0.3333, 1.0, 0.124], ["N", 0.1667, 0.1667, 0.124], ["N", 0.3333, 0.5, 0.124], ["N", 0.5, 0.8333, 0.124], ["N", 0.5, 0.3333, 0.124], ["N", 0.6667, 0.6667, 0.124], ["N", 0.8333, 1.0, 0.124], ["N", 0.6667, 0.1667, 0.124], ["N", 0.8333, 0.5, 0.124], ["N", 0.0, 0.8333, 0.124], ["N", 1.0, 0.3333, 0.124], ["Ga", 0.1667, 0.6667, 0.1655], ["Ga", 0.3333, 1.0, 0.1655], ["Ga", 0.1667, 0.1667, 0.1655], ["Ga", 0.3333, 0.5, 0.1655], ["Ga", 0.5, 0.8333, 0.1655], ["Ga", 0.5, 0.3333, 0.1655], ["Ga", 0.6667, 0.6667, 0.1655], ["Ga", 0.8333, 1.0, 0.1655], ["Ga", 0.6667, 0.1667, 0.1655], ["Ga", 0.8333, 0.5, 0.1655], ["Ga", 0.0, 0.8333, 0.1655], ["Ga", 1.0, 0.3333, 0.1655], ["N", 0.0, 0.5, 0.1791], ["N", 0.1667, 0.8333, 0.1791], ["N", 0.0, 0.0, 0.1791], ["N", 0.1667, 0.3333, 0.1791], ["N", 0.3333, 0.6667, 0.1791], ["N", 0.3333, 0.1667, 0.1791], ["N", 0.5, 0.5, 0.1791], ["N", 0.6667, 0.8333, 0.1791], ["N", 0.5, 0.0, 0.1791], ["N", 0.6667, 0.3333, 0.1791], ["N", 0.8333, 0.6667, 0.1791], ["N", 0.8333, 0.1667, 0.1791], ["Ga", 0.0, 0.5, 0.2207], ["Ga", 0.1667, 0.8333, 0.2207], ["Ga", 0.0, 0.0, 0.2207], ["Ga", 0.1667, 0.3333, 0.2207], ["Ga", 0.3333, 0.6667, 0.2207], ["Ga", 0.3333, 0.1667, 0.2207], ["Ga", 0.5, 0.5, 0.2207], ["Ga", 0.6667, 0.8333, 0.2207], ["Ga", 0.5, 0.0, 0.2207], ["Ga", 0.6667, 0.3333, 0.2207], ["Ga", 0.8333, 0.6667, 0.2207], ["Ga", 0.8333, 0.1667, 0.2207], ["N", 0.1667, 0.6667, 0.2343], ["N", 0.3333, 1.0, 0.2343], ["N", 0.1667, 0.1667, 0.2343], ["N", 0.3333, 0.5, 0.2343], ["N", 0.5, 0.8333, 0.2343], ["N", 0.5, 0.3333, 0.2343], ["N", 0.6667, 0.6667, 0.2343], ["N", 0.8333, 1.0, 0.2343], ["N", 0.6667, 0.1667, 0.2343], ["N", 0.8333, 0.5, 0.2343], ["N", 0.0, 0.8333, 0.2343], ["N", 1.0, 0.3333, 0.2343], ["H", 0.3333, 1.0, 0.256], ["H", 0.1667, 0.1667, 0.256], ["H", 0.3333, 0.5, 0.256], ["H", 0.5, 0.8333, 0.256], ["H", 0.6667, 0.6667, 0.256], ["H", 0.6667, 0.1667, 0.256], ["H", 0.8333, 0.5, 0.256], ["H", 0.0, 0.8333, 0.256], ["H", 1.0, 0.3333, 0.256], ["O", 0.1386, 0.8274, 0.6349], ["O", 0.4776, 0.5426, 0.6993], ["O", 0.9748, 0.8566, 0.7875], ["O", 0.8752, 0.6162, 0.7559], ["O", 0.9701, 0.9875, 0.9612], ["O", 0.4297, 0.0951, 0.7876], ["La", 0.0008, 0.0856, 0.7066], ["O", 0.1635, 0.8749, 0.9639], ["O", 0.547, 0.9552, 0.8016], ["O", 0.6909, 0.8276, 0.9631], ["La", 0.2075, 0.1394, 0.7984], ["O", 0.2264, 0.9775, 0.8266], ["Si", 0.5884, 0.3722, 0.8933], ["O", 0.3804, 0.4254, 0.7903], ["O", 0.1288, 0.1782, 0.7532], ["La", 0.1297, 0.6407, 0.8289], ["La", 0.3888, 0.1013, 0.7184], ["O", 0.6731, 0.8492, 0.6369], ["La", 0.0775, 0.4083, 0.9151], ["Si", 0.2638, 0.745, 0.8962], ["Si", 0.861, 0.4775, 0.9482], ["O", 0.441, 0.9389, 0.7496], ["O", 0.4425, 0.3697, 0.8861], ["O", 0.9897, 0.6418, 0.7055], ["O", 0.0034, 0.8635, 0.7331], ["O", 0.4964, 0.0265, 0.6335], ["O", 0.1381, 0.3158, 0.6316], ["O", 0.8152, 0.3903, 0.7246], ["O", 0.7197, 0.5599, 0.7099], ["Si", 0.7382, 0.3271, 0.8369], ["O", 0.3127, 0.3151, 0.838], ["O", 0.4275, 0.8177, 0.9029], ["O", 0.3641, 0.1789, 0.636], ["O", 0.7523, 0.7856, 0.8189], ["O", 0.472, 0.788, 0.6929], ["O", 0.7656, 0.9047, 0.6967], ["Si", 0.3347, 0.5053, 0.9528], ["La", 0.9817, 0.2221, 0.8478], ["La", 0.8728, 0.6539, 0.8831], ["O", 0.7322, 0.1236, 0.716], ["O", 0.5077, 0.0293, 0.9573], ["O", 0.8641, 0.7096, 0.635], ["La", 0.6614, 0.0068, 0.6679], ["O", 0.3407, 0.1958, 0.9627], ["Si", 0.4078, 0.9322, 0.7829], ["O", 0.9808, 0.4506, 0.9625], ["O", 0.8648, 0.0334, 0.7574], ["O", 0.0197, 0.9935, 0.6336], ["Si", 0.6341, 0.7485, 0.843], ["Si", 0.5809, 0.0013, 0.8347], ["O", 0.2452, 0.5355, 0.6962], ["La", 0.541, 0.5202, 0.7499], ["Si", 0.4008, 0.6344, 0.7081], ["Si", 0.583, 0.2361, 0.7793], ["O", 0.9052, 0.4222, 0.8357], ["O", 0.3372, 0.6685, 0.6347], ["La", 0.6822, 0.108, 0.9178], ["O", 0.5328, 0.3025, 0.7548], ["La", 0.6392, 0.8994, 0.7417], ["O", 0.2283, 0.8483, 0.8751], ["O", 0.6775, 0.3808, 0.8631], ["La", 0.5729, 0.6988, 0.9164], ["Si", 0.301, 0.9906, 0.8557], ["O", 0.2224, 0.8759, 0.7026], ["La", 0.3412, 0.0631, 0.9323], ["Si", 0.5031, 0.1713, 0.6458], ["Si", 0.0595, 0.8112, 0.706], ["Si", 0.9231, 0.8492, 0.8212], ["Si", 0.8039, 0.2517, 0.7378], ["O", 0.9965, 0.8572, 0.6791], ["O", 0.8911, 0.4801, 0.9148], ["O", 0.3333, 0.5178, 0.9186], ["O", 0.1893, 0.3661, 0.9619], ["O", 0.7019, 0.2056, 0.7663], ["O", 0.0134, 0.4622, 0.6381], ["O", 0.9188, 0.6452, 0.9591], ["O", 0.247, 0.1752, 0.6987], ["O", 0.4595, 0.0146, 0.8512], ["O", 0.7733, 0.9488, 0.9172], ["La", 0.2113, 0.6832, 0.6664], ["O", 0.9528, 0.7359, 0.8369], ["O", 0.6479, 0.3235, 0.8087], ["O", 0.5057, 0.5046, 0.6378], ["O", 0.1654, 0.7173, 0.925], ["O", 0.1778, 0.5998, 0.8784], ["O", 0.2742, 0.7976, 0.795], ["O", 0.851, 0.1831, 0.6337], ["O", 0.7346, 0.7461, 0.7565], ["O", 0.6868, 0.7175, 0.8724], ["O", 0.71, 0.3697, 0.9608], ["O", 0.6435, 0.3066, 0.6345], ["Si", 0.9941, 0.1841, 0.7663], ["O", 0.9962, 0.0082, 0.8326], ["Si", 0.8904, 0.7727, 0.7591], ["Si", 0.0606, 0.7655, 0.9404], ["O", 0.4829, 0.5169, 0.9617], ["O", 0.158, 0.2599, 0.883], ["O", 0.2958, 0.1134, 0.8747], ["O", 0.0049, 0.8218, 0.9156], ["O", 0.4385, 0.6588, 0.7418], ["Si", 0.2956, 0.264, 0.8717], ["La", 0.3118, 0.3591, 0.6669], ["La", 0.6785, 0.6845, 0.6688], ["O", 0.6196, 0.8903, 0.8484], ["O", 0.7142, 0.1625, 0.8388], ["O", 0.8902, 0.2353, 0.8915], ["O", 0.5579, 0.2283, 0.9079], ["O", 0.3391, 0.6475, 0.9637], ["O", 0.5172, 0.1518, 0.6795], ["Si", 0.3495, 0.4696, 0.8208], ["O", 0.8197, 0.1142, 0.9602], ["O", 0.961, 0.2921, 0.7482], ["Si", 0.9989, 0.3088, 0.6465], ["O", 0.212, 0.4814, 0.8263], ["Si", 0.8252, 0.9712, 0.95], ["Si", 0.0097, 0.8511, 0.6441], ["Si", 0.8436, 0.5459, 0.7235], ["O", 0.0113, 0.266, 0.6786], ["O", 0.6711, 0.5212, 0.909], ["O", 0.4864, 0.6127, 0.8332], ["O", 0.0284, 0.2201, 0.7991]]}, "structure_after_r2scan": {"lattice_angstrom": [[9.567, 5.524, 0.0], [-9.567, 5.524, 0.0], [0.0, 0.0, 47.065]], "sites_fractional": [["Ga", 0.9991, 0.4954, 0.5979], ["Ga", 0.1626, 0.832, 0.5951], ["Ga", 0.9993, 0.0027, 0.5952], ["Ga", 0.1639, 0.334, 0.5934], ["Ga", 0.3336, 0.6669, 0.5967], ["Ga", 0.3334, 0.1683, 0.5956], ["Ga", 0.4986, 0.4997, 0.5985], ["Ga", 0.6646, 0.8345, 0.5979], ["Ga", 0.4967, 0.9989, 0.594], ["Ga", 0.6639, 0.3322, 0.5959], ["Ga", 0.8314, 0.6683, 0.5953], ["Ga", 0.8295, 0.1655, 0.5933], ["N", 0.1621, 0.6642, 0.5833], ["N", 0.3282, 0.9986, 0.5821], ["N", 0.1673, 0.1674, 0.5823], ["N", 0.3333, 0.5, 0.5827], ["N", 0.4993, 0.8338, 0.5823], ["N", 0.4991, 0.3355, 0.5822], ["N", 0.6639, 0.6668, 0.5833], ["N", 0.832, 0.9991, 0.5822], ["N", 0.6641, 0.1664, 0.5811], ["N", 0.8339, 0.5002, 0.5843], ["N", 0.998, 0.8342, 0.5815], ["N", 0.9972, 0.3337, 0.581], ["Ga", 0.1659, 0.6658, 0.5416], ["Ga", 0.3324, 0.9999, 0.5407], ["Ga", 0.1671, 0.1665, 0.5408], ["Ga", 0.3345, 0.5006, 0.5413], ["Ga", 0.5002, 0.8331, 0.5411], ["Ga", 0.5, 0.3345, 0.5412], ["Ga", 0.6656, 0.6666, 0.5417], ["Ga", 0.8327, 0.999, 0.5409], ["Ga", 0.6662, 0.1669, 0.5403], ["Ga", 0.8339, 0.4999, 0.5417], ["Ga", 0.9998, 0.8334, 0.5406], ["Ga", 0.9997, 0.3341, 0.5402], ["N", 0.0, 0.5, 0.5274], ["N", 0.1667, 0.8333, 0.5274], ["N", 0.0, 0.0, 0.5274], ["N", 0.1667, 0.3333, 0.5274], ["N", 0.3333, 0.6667, 0.5274], ["N", 0.3333, 0.1667, 0.5274], ["N", 0.5, 0.5, 0.5274], ["N", 0.6667, 0.8333, 0.5274], ["N", 0.5, 0.0, 0.5274], ["N", 0.6667, 0.3333, 0.5274], ["N", 0.8333, 0.6667, 0.5274], ["N", 0.8333, 0.1667, 0.5274], ["Ga", 0.0, 0.5, 0.4858], ["Ga", 0.1667, 0.8333, 0.4858], ["Ga", 0.0, 0.0, 0.4858], ["Ga", 0.1667, 0.3333, 0.4858], ["Ga", 0.3333, 0.6667, 0.4858], ["Ga", 0.3333, 0.1667, 0.4858], ["Ga", 0.5, 0.5, 0.4858], ["Ga", 0.6667, 0.8333, 0.4858], ["Ga", 0.5, 0.0, 0.4858], ["Ga", 0.6667, 0.3333, 0.4858], ["Ga", 0.8333, 0.6667, 0.4858], ["Ga", 0.8333, 0.1667, 0.4858], ["N", 0.1667, 0.6667, 0.4722], ["N", 0.3333, 1.0, 0.4722], ["N", 0.1667, 0.1667, 0.4722], ["N", 0.3333, 0.5, 0.4722], ["N", 0.5, 0.8333, 0.4722], ["N", 0.5, 0.3333, 0.4722], ["N", 0.6667, 0.6667, 0.4722], ["N", 0.8333, 1.0, 0.4722], ["N", 0.6667, 0.1667, 0.4722], ["N", 0.8333, 0.5, 0.4722], ["N", 0.0, 0.8333, 0.4722], ["N", 1.0, 0.3333, 0.4722], ["Ga", 0.1667, 0.6667, 0.4306], ["Ga", 0.3333, 1.0, 0.4306], ["Ga", 0.1667, 0.1667, 0.4306], ["Ga", 0.3333, 0.5, 0.4306], ["Ga", 0.5, 0.8333, 0.4306], ["Ga", 0.5, 0.3333, 0.4306], ["Ga", 0.6667, 0.6667, 0.4306], ["Ga", 0.8333, 1.0, 0.4306], ["Ga", 0.6667, 0.1667, 0.4306], ["Ga", 0.8333, 0.5, 0.4306], ["Ga", 0.0, 0.8333, 0.4306], ["Ga", 1.0, 0.3333, 0.4306], ["N", 0.0, 0.5, 0.417], ["N", 0.1667, 0.8333, 0.417], ["N", 0.0, 0.0, 0.417], ["N", 0.1667, 0.3333, 0.417], ["N", 0.3333, 0.6667, 0.417], ["N", 0.3333, 0.1667, 0.417], ["N", 0.5, 0.5, 0.417], ["N", 0.6667, 0.8333, 0.417], ["N", 0.5, 0.0, 0.417], ["N", 0.6667, 0.3333, 0.417], ["N", 0.8333, 0.6667, 0.417], ["N", 0.8333, 0.1667, 0.417], ["Ga", 0.0, 0.5, 0.3754], ["Ga", 0.1667, 0.8333, 0.3754], ["Ga", 0.0, 0.0, 0.3754], ["Ga", 0.1667, 0.3333, 0.3754], ["Ga", 0.3333, 0.6667, 0.3754], ["Ga", 0.3333, 0.1667, 0.3754], ["Ga", 0.5, 0.5, 0.3754], ["Ga", 0.6667, 0.8333, 0.3754], ["Ga", 0.5, 0.0, 0.3754], ["Ga", 0.6667, 0.3333, 0.3754], ["Ga", 0.8333, 0.6667, 0.3754], ["Ga", 0.8333, 0.1667, 0.3754], ["N", 0.1667, 0.6667, 0.3618], ["N", 0.3333, 1.0, 0.3618], ["N", 0.1667, 0.1667, 0.3618], ["N", 0.3333, 0.5, 0.3618], ["N", 0.5, 0.8333, 0.3618], ["N", 0.5, 0.3333, 0.3618], ["N", 0.6667, 0.6667, 0.3618], ["N", 0.8333, 1.0, 0.3618], ["N", 0.6667, 0.1667, 0.3618], ["N", 0.8333, 0.5, 0.3618], ["N", 0.0, 0.8333, 0.3618], ["N", 1.0, 0.3333, 0.3618], ["H", 0.3333, 1.0, 0.3401], ["H", 0.1667, 0.1667, 0.3401], ["H", 0.3333, 0.5, 0.3401], ["H", 0.5, 0.8333, 0.3401], ["H", 0.6667, 0.6667, 0.3401], ["H", 0.6667, 0.1667, 0.3401], ["H", 0.8333, 0.5, 0.3401], ["H", 0.0, 0.8333, 0.3401], ["H", 1.0, 0.3333, 0.3401], ["Ga", 0.006, 0.4981, 0.0023], ["Ga", 0.17, 0.8376, 0.0016], ["Ga", 0.9993, 0.0025, 0.9995], ["Ga", 0.1699, 0.3349, 0.9996], ["Ga", 0.3391, 0.6693, 0.0015], ["Ga", 0.3351, 0.1691, 0.9993], ["Ga", 0.5009, 0.4982, 0.0005], ["Ga", 0.6675, 0.8327, 0.0019], ["Ga", 0.5034, 0.0019, 0.9951], ["Ga", 0.6694, 0.3333, 0.0008], ["Ga", 0.8395, 0.6661, 0.0019], ["Ga", 0.8345, 0.1655, 0.001], ["N", 0.1704, 0.6693, 0.0135], ["N", 0.3389, 0.002, 0.0128], ["N", 0.1666, 0.1672, 0.0132], ["N", 0.3352, 0.5002, 0.015], ["N", 0.503, 0.8386, 0.0134], ["N", 0.5042, 0.3343, 0.0137], ["N", 0.6713, 0.6653, 0.0131], ["N", 0.8338, 0.9997, 0.0151], ["N", 0.6668, 0.1653, 0.0129], ["N", 0.838, 0.5011, 0.0146], ["N", 0.0008, 0.8355, 0.0136], ["N", 0.0025, 0.3302, 0.0142], ["Ga", 0.1676, 0.6674, 0.0553], ["Ga", 0.3357, 0.0012, 0.0543], ["Ga", 0.1667, 0.167, 0.0546], ["Ga", 0.3331, 0.4995, 0.0556], ["Ga", 0.5004, 0.8355, 0.0548], ["Ga", 0.5002, 0.3332, 0.055], ["Ga", 0.6669, 0.6662, 0.0552], ["Ga", 0.8338, 0.0003, 0.0556], ["Ga", 0.6657, 0.1653, 0.0545], ["Ga", 0.8334, 0.4997, 0.0558], ["Ga", 0.0, 0.8344, 0.0553], ["Ga", 0.0006, 0.3321, 0.0554], ["N", 0.0, 0.5, 0.0688], ["N", 0.1667, 0.8333, 0.0688], ["N", 0.0, 0.0, 0.0688], ["N", 0.1667, 0.3333, 0.0688], ["N", 0.3333, 0.6667, 0.0688], ["N", 0.3333, 0.1667, 0.0688], ["N", 0.5, 0.5, 0.0688], ["N", 0.6667, 0.8333, 0.0688], ["N", 0.5, 0.0, 0.0688], ["N", 0.6667, 0.3333, 0.0688], ["N", 0.8333, 0.6667, 0.0688], ["N", 0.8333, 0.1667, 0.0688], ["Ga", 0.0, 0.5, 0.1104], ["Ga", 0.1667, 0.8333, 0.1104], ["Ga", 0.0, 0.0, 0.1104], ["Ga", 0.1667, 0.3333, 0.1104], ["Ga", 0.3333, 0.6667, 0.1104], ["Ga", 0.3333, 0.1667, 0.1104], ["Ga", 0.5, 0.5, 0.1104], ["Ga", 0.6667, 0.8333, 0.1104], ["Ga", 0.5, 0.0, 0.1104], ["Ga", 0.6667, 0.3333, 0.1104], ["Ga", 0.8333, 0.6667, 0.1104], ["Ga", 0.8333, 0.1667, 0.1104], ["N", 0.1667, 0.6667, 0.124], ["N", 0.3333, 1.0, 0.124], ["N", 0.1667, 0.1667, 0.124], ["N", 0.3333, 0.5, 0.124], ["N", 0.5, 0.8333, 0.124], ["N", 0.5, 0.3333, 0.124], ["N", 0.6667, 0.6667, 0.124], ["N", 0.8333, 1.0, 0.124], ["N", 0.6667, 0.1667, 0.124], ["N", 0.8333, 0.5, 0.124], ["N", 0.0, 0.8333, 0.124], ["N", 1.0, 0.3333, 0.124], ["Ga", 0.1667, 0.6667, 0.1655], ["Ga", 0.3333, 1.0, 0.1655], ["Ga", 0.1667, 0.1667, 0.1655], ["Ga", 0.3333, 0.5, 0.1655], ["Ga", 0.5, 0.8333, 0.1655], ["Ga", 0.5, 0.3333, 0.1655], ["Ga", 0.6667, 0.6667, 0.1655], ["Ga", 0.8333, 1.0, 0.1655], ["Ga", 0.6667, 0.1667, 0.1655], ["Ga", 0.8333, 0.5, 0.1655], ["Ga", 0.0, 0.8333, 0.1655], ["Ga", 1.0, 0.3333, 0.1655], ["N", 0.0, 0.5, 0.1791], ["N", 0.1667, 0.8333, 0.1791], ["N", 0.0, 0.0, 0.1791], ["N", 0.1667, 0.3333, 0.1791], ["N", 0.3333, 0.6667, 0.1791], ["N", 0.3333, 0.1667, 0.1791], ["N", 0.5, 0.5, 0.1791], ["N", 0.6667, 0.8333, 0.1791], ["N", 0.5, 0.0, 0.1791], ["N", 0.6667, 0.3333, 0.1791], ["N", 0.8333, 0.6667, 0.1791], ["N", 0.8333, 0.1667, 0.1791], ["Ga", 0.0, 0.5, 0.2207], ["Ga", 0.1667, 0.8333, 0.2207], ["Ga", 0.0, 0.0, 0.2207], ["Ga", 0.1667, 0.3333, 0.2207], ["Ga", 0.3333, 0.6667, 0.2207], ["Ga", 0.3333, 0.1667, 0.2207], ["Ga", 0.5, 0.5, 0.2207], ["Ga", 0.6667, 0.8333, 0.2207], ["Ga", 0.5, 0.0, 0.2207], ["Ga", 0.6667, 0.3333, 0.2207], ["Ga", 0.8333, 0.6667, 0.2207], ["Ga", 0.8333, 0.1667, 0.2207], ["N", 0.1667, 0.6667, 0.2343], ["N", 0.3333, 1.0, 0.2343], ["N", 0.1667, 0.1667, 0.2343], ["N", 0.3333, 0.5, 0.2343], ["N", 0.5, 0.8333, 0.2343], ["N", 0.5, 0.3333, 0.2343], ["N", 0.6667, 0.6667, 0.2343], ["N", 0.8333, 1.0, 0.2343], ["N", 0.6667, 0.1667, 0.2343], ["N", 0.8333, 0.5, 0.2343], ["N", 0.0, 0.8333, 0.2343], ["N", 1.0, 0.3333, 0.2343], ["H", 0.3333, 1.0, 0.256], ["H", 0.1667, 0.1667, 0.256], ["H", 0.3333, 0.5, 0.256], ["H", 0.5, 0.8333, 0.256], ["H", 0.6667, 0.6667, 0.256], ["H", 0.6667, 0.1667, 0.256], ["H", 0.8333, 0.5, 0.256], ["H", 0.0, 0.8333, 0.256], ["H", 1.0, 0.3333, 0.256], ["O", 0.1276, 0.8223, 0.6353], ["O", 0.4617, 0.5368, 0.6986], ["O", 0.9287, 0.8522, 0.7896], ["O", 0.8466, 0.6115, 0.7581], ["O", 0.9616, 0.9951, 0.9613], ["O", 0.3908, 0.0741, 0.7856], ["La", 0.9872, 0.0757, 0.7057], ["O", 0.1528, 0.8545, 0.9628], ["O", 0.5034, 0.9342, 0.8018], ["O", 0.6838, 0.8479, 0.963], ["La", 0.2051, 0.1545, 0.7929], ["O", 0.1767, 0.9859, 0.8244], ["Si", 0.5778, 0.3688, 0.8904], ["O", 0.3533, 0.4223, 0.7906], ["O", 0.112, 0.1915, 0.7496], ["La", 0.0736, 0.6143, 0.8253], ["La", 0.3762, 0.0877, 0.7173], ["O", 0.6657, 0.8483, 0.6364], ["La", 0.0856, 0.4185, 0.913], ["Si", 0.201, 0.7427, 0.8914], ["Si", 0.8576, 0.4746, 0.9494], ["O", 0.4091, 0.917, 0.749], ["O", 0.4354, 0.369, 0.8816], ["O", 0.9679, 0.631, 0.7085], ["O", 0.9809, 0.8554, 0.7345], ["O", 0.492, 0.0258, 0.6327], ["O", 0.1285, 0.312, 0.6323], ["O", 0.7838, 0.382, 0.7269], ["O", 0.6999, 0.5572, 0.7111], ["Si", 0.705, 0.3061, 0.8345], ["O", 0.2725, 0.3037, 0.8372], ["O", 0.3577, 0.8406, 0.9026], ["O", 0.3592, 0.1777, 0.6353], ["O", 0.6961, 0.7659, 0.8225], ["O", 0.4525, 0.7798, 0.6928], ["O", 0.7484, 0.9001, 0.6955], ["Si", 0.3463, 0.5079, 0.9514], ["La", 0.9631, 0.2074, 0.8467], ["La", 0.8299, 0.7057, 0.8856], ["O", 0.7047, 0.1185, 0.716], ["O", 0.5056, 0.0094, 0.9555], ["O", 0.8524, 0.7048, 0.6347], ["La", 0.6588, 0.0113, 0.6671], ["O", 0.3328, 0.1753, 0.9616], ["Si", 0.3688, 0.9105, 0.7818], ["O", 0.9926, 0.4752, 0.9636], ["O", 0.8504, 0.0275, 0.7522], ["O", 0.0109, 0.988, 0.6343], ["Si", 0.5774, 0.7336, 0.8465], ["Si", 0.5283, 0.9838, 0.8349], ["O", 0.2269, 0.5236, 0.6945], ["La", 0.5146, 0.5122, 0.7505], ["Si", 0.3806, 0.6239, 0.7073], ["Si", 0.544, 0.2166, 0.7787], ["O", 0.8693, 0.389, 0.8285], ["O", 0.3253, 0.6714, 0.6345], ["La", 0.7171, 0.1818, 0.9204], ["O", 0.4914, 0.286, 0.7552], ["La", 0.6135, 0.8909, 0.7401], ["O", 0.1571, 0.8353, 0.8705], ["O", 0.6631, 0.3708, 0.861], ["La", 0.5202, 0.7806, 0.9201], ["Si", 0.2475, 0.9834, 0.853], ["O", 0.1995, 0.8646, 0.7035], ["La", 0.3358, 0.0449, 0.9301], ["Si", 0.4979, 0.1697, 0.6452], ["Si", 0.037, 0.7995, 0.7077], ["Si", 0.8696, 0.8324, 0.823], ["Si", 0.7726, 0.2415, 0.7391], ["O", 0.9759, 0.8422, 0.6798], ["O", 0.8661, 0.4341, 0.9174], ["O", 0.3445, 0.537, 0.9178], ["O", 0.1946, 0.3763, 0.9607], ["O", 0.6614, 0.1846, 0.766], ["O", 0.0042, 0.4584, 0.638], ["O", 0.89, 0.6389, 0.9576], ["O", 0.2368, 0.1661, 0.6978], ["O", 0.4005, 0.9957, 0.8483], ["O", 0.7648, 0.9788, 0.9178], ["La", 0.1982, 0.6794, 0.667], ["O", 0.8958, 0.713, 0.8372], ["O", 0.6041, 0.3016, 0.8081], ["O", 0.4972, 0.5011, 0.6375], ["O", 0.0975, 0.6924, 0.9194], ["O", 0.1556, 0.6006, 0.8743], ["O", 0.2276, 0.7851, 0.794], ["O", 0.8416, 0.1805, 0.6325], ["O", 0.7056, 0.7405, 0.7559], ["O", 0.6246, 0.7187, 0.878], ["O", 0.7111, 0.3548, 0.9624], ["O", 0.6391, 0.3048, 0.6341], ["Si", 0.9703, 0.1756, 0.7645], ["O", 0.9289, 0.9758, 0.8406], ["Si", 0.8612, 0.7687, 0.7602], ["Si", 0.0311, 0.7656, 0.9402], ["O", 0.482, 0.5033, 0.9621], ["O", 0.1517, 0.2726, 0.8849], ["O", 0.2625, 0.1075, 0.8744], ["O", 0.9873, 0.8468, 0.9189], ["O", 0.411, 0.6457, 0.7411], ["Si", 0.2792, 0.2646, 0.8714], ["La", 0.3051, 0.3511, 0.6667], ["La", 0.666, 0.6821, 0.669], ["O", 0.5522, 0.8686, 0.8511], ["O", 0.6665, 0.1394, 0.8393], ["O", 0.8955, 0.2513, 0.8884], ["O", 0.5375, 0.2223, 0.9059], ["O", 0.3599, 0.6573, 0.9631], ["O", 0.5092, 0.149, 0.6787], ["Si", 0.3091, 0.458, 0.8208], ["O", 0.8297, 0.1373, 0.9618], ["O", 0.9265, 0.2872, 0.752], ["Si", 0.9871, 0.3044, 0.6466], ["O", 0.1658, 0.4614, 0.8236], ["Si", 0.821, 0.9899, 0.9501], ["Si", 0.9975, 0.8439, 0.6448], ["Si", 0.8189, 0.5395, 0.7258], ["O", 0.9844, 0.2523, 0.6785], ["O", 0.6737, 0.5101, 0.907], ["O", 0.4354, 0.5963, 0.8358], ["O", 0.0024, 0.1842, 0.7978]]}, "definitions": "The barrier for holes is the channel's valence edge less the insulator's, and that for electrons is the insulator's conduction edge less the channel's. By our own rule, the glass's valence edge passes over one filled level for every 20 anions, which in oxides usually puts it 0.2 to 0.7 eV under the highest, and with nitrogen can put it further. Its conduction edge passes over up to as many empty levels that are spread over fewer than ten atoms.", "run_times": ["r²SCAN and HSE06 on the channel's crystal (4 atoms): 11 s on 16 vCPUs (Intel Xeon).", "melt, quench and vibrations of the glass with PET-MAD, 6 runs (112 atoms): 1,949 to 2,708 s each on 4 vCPUs (AMD EPYC).", "r²SCAN relaxation of the glass in the DFT code, 6 runs (112 atoms): 209 to 543 s each on 16 vCPUs (AMD EPYC).", "levels of the glass in the DFT code, once with HSE06 and twice with dielectric-dependent PBE0, 6 runs (112 atoms): 307 to 638 s each on 16 vCPUs (AMD EPYC).", "melt and quench of the insulator on the channel with PET-MAD, 10 runs (289 atoms): 918 to 1,954 s each on 16 vCPUs (AMD EPYC, Intel Xeon).", "r²SCAN relaxation of the stack in the DFT code, 10 runs (379 atoms): 397 to 1,774 s each on 16 vCPUs (AMD EPYC, Intel Xeon)."]}